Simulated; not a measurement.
{"formula": "Sr7Ge6", "space_group": "Pnma", "property": "magnetic moments under pressure", "method": {"name": "r²SCAN, from cells of slightly less and more volume with the shape and atoms relaxed, at 0 K", "program": "dft", "known_error": "In our tests of r²SCAN on three strongly magnetic metals, the net moment's fall with pressure was within 12% of the measured one in two of them, but three times too small in YFe₂, and in 29 crystals whose d ln m/d ln V was 1 or more, another meta-GGA found no magnetic order in half, and typically differed by a factor of two in the rest."}, "caution": "Some of these results are doubtful; see the notes after them.", "structure": {"cell": {"a": 7.814, "b": 23.645, "c": 8.552}, "sites": [["Sr", "4c", 0.1999, 0.25, 0.0238], ["Sr", "8d", 0.0312, 0.1618, 0.6791], ["Sr", "8d", 0.1293, 0.6421, 0.8159], ["Sr", "8d", 0.1636, 0.5174, 0.1797], ["Ge", "4c", 0.0989, 0.25, 0.3828], ["Ge", "4c", 0.3226, 0.25, 0.5961], ["Ge", "8d", 0.0054, 0.5519, 0.5365], ["Ge", "8d", 0.2011, 0.0964, 0.9722]], "relaxed_in": "r²SCAN", "starting_structure": "a calculated one from the Materials Project"}, "values": {"log_moment_slope_with_log_volume": null, "hydrostatic_bulk_modulus_GPa": 36.4}, "ground_state": {"method": "r²SCAN", "program": "dft", "energy_above_hull_meV_per_atom": 9, "magnetic_order": "ferromagnetic", "kind_of_order_is_decided_in_this_method": false}, "notes_on_the_results": {"notes": ["With 2% less and more volume (steps of 0.02 in ln V), and the shape and atoms relaxed, in the same magnetic order, the pressure changes by +0.76 and −0.69 GPa, which is a bulk modulus of 36.4 GPa. Each 1% of volume changes a by 0.42%, b by 0.32% and c by 0.26%.", "The integral of the spin density's size, which is 0.06 μB per atom, changes by −1.16% when squeezed and by −0.67% when stretched. Those make no single slope, as where the spin state changes. The squeezed side alone gives a d ln m/d ln V of 0.58 and the stretched side −0.33, and neither counts as a result.", "The remaining notes are on the crystal's structure and ground state.", "The magnetic order is undecided, since a rougher run with opposed spins, which are slight within the atomic spheres, ended near or below parallel spins and wasn't followed up. DFT often gives a metal weak moments that the real one lacks, so this one's may not be real."]}, "run_times": {"this_property": ["r²SCAN relaxation in a fixed cell, 6 runs (52 atoms, 72 k-points, spin-polarised): from 4.1 min (3 steps) to 13 min (4 steps) on 16 vCPUs, summing to 50 min."]}}